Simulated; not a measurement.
{"formula": "Pa2Pt4BeSi3", "space_group": "P-4m2", "property": "relaxed structure and formation energy", "method": {"name": "r²SCAN", "program": "dft", "known_error": "On compounds of Pa to Cm in our tests, with or without rVV10, it missed over 50 measured formation enthalpies by 0.07 to 0.08 eV per atom and 147 volumes by 2.2% on average. Its competing phases and elements may have used any of our builds. Put on one zero, their energies agreed within 0.13 meV per atom in nine of ten, but about one magnetic run in fifty ended in another state."}, "notes": ["The values with spin–orbit coupling rest on a further run, with no atom moved. All the others leave it out. With Pa to Cm we haven't tested the coupling's effect on the formation energy against measurement, and it can differ much between functionals and between programs.", "The hull is built from a list of measured and predicted phases of these elements, in the same method. Most of those were relaxed by a learned potential and then loosely by DFT, which in a few left the potential's cell as it was.", "In our tests the cohesive energies of 22 transition metals missed by 0.4 eV per atom on average, and a compound carries its elements' errors in proportion.", "In our tests the cohesive energies of Th to Cm missed by up to 1 eV per atom.", "The states at the Fermi level are averaged over about 0.1 eV.", "A label such as Pt1 counts that element's sites, in the structure's order.", "Our list of phases has no other structure of this formula, so none was compared.", "Few compounds of Pa have been made, so a missing competing phase is likelier than usual.", "Protactinium has no stable isotope, so this crystal is radioactive.", "DFT can miss strong correlation in the 5f bands of protactinium, so the real states at the Fermi level may be quite different."], "structure": {"cell": {"a": 4.149, "c": 9.742}, "sites": [["Pa", "2g", 0, 0.5, 0.2598], ["Pt", "1a", 0, 0, 0], ["Pt", "1b", 0.5, 0.5, 0], ["Pt", "2g", 0, 0.5, 0.6244], ["Be", "1c", 0.5, 0.5, 0.5], ["Si", "1d", 0, 0, 0.5], ["Si", "2g", 0, 0.5, 0.8652]], "relaxed_in": "r²SCAN", "before_relaxation": {"source": "a calculated one from the Alexandria database", "space_group": "P-4m2", "cell": {"a": 4.169, "c": 9.79}, "sites": [["Pa", "2g", 0, 0.5, 0.2593], ["Pt", "1a", 0, 0, 0], ["Pt", "1b", 0.5, 0.5, 0], ["Pt", "2g", 0, 0.5, 0.6232], ["Be", "1c", 0.5, 0.5, 0.5], ["Si", "1d", 0, 0, 0.5], ["Si", "2g", 0, 0.5, 0.8644]]}}, "values": {"formation_energy_eV_per_atom": -0.988, "energy_above_hull_meV_per_atom": 0, "cohesive_energy_eV_per_atom": 6.32, "band_gap_eV": 0.0, "states_at_fermi_level_per_eV_per_atom": 0.51, "unenhanced_sommerfeld_coefficient_mJ_per_K2_per_mol_of_atoms": 1.21, "density_g_per_cm3": 13.23, "volume_Å3_per_atom": 16.77, "magnetic_order": "none", "formation_energy_with_spin_orbit_eV_per_atom": -1.003, "band_gap_with_spin_orbit_eV": 0.0, "states_at_fermi_level_with_spin_orbit_per_eV_per_atom": 0.58, "dimensions_of_bonding": 3, "is_polar": false, "nearest_neighbours_Å": {"Pt–Si": 2.35, "Pt–Be": 2.4, "Pa–Be": 3.13}, "neighbours": {"Pa": "2 Be at 3.13 Å, 6 Si (2 at 3.13 and 4 at 3.18 Å) and 8 Pt (4 at 3.14 and 4 at 3.27 Å)", "Pt1 and Pt2": "4 Si at 2.46 Å, 4 Pt at 2.93 Å and 4 Pa at 3.27 Å", "Pt3": "3 Si (1 at 2.35 and 2 at 2.40 Å), 2 Be at 2.40 Å and 4 Pa at 3.14 Å", "Be": "4 Pt at 2.40 Å, 4 Si at 2.93 Å and 4 Pa at 3.13 Å", "Si1": "4 Pt at 2.40 Å, 4 Be at 2.93 Å and 4 Pa at 3.13 Å", "Si2": "5 Pt (1 at 2.35 and 4 at 2.46 Å) and 4 Pa at 3.18 Å"}, "shortest_distances_of_other_pairs_Å": {"Si–Si": 3.94}, "lowest_mixture_of_other_formulas": [{"formula": "PaPt2Si2", "space_group": "P4/nmm", "share_of_atoms": 0.5, "formation_energy_eV_per_atom": -1.002, "structure_is_by_analogy": true}, {"formula": "PaPtSi", "space_group": "P3m1", "share_of_atoms": 0.3, "formation_energy_eV_per_atom": -1.058, "structure_is_from": "OQMD"}, {"formula": "PtBe", "space_group": "Pm-3m", "share_of_atoms": 0.2, "formation_energy_eV_per_atom": -0.765, "structure_is_by_analogy": true}], "energy_above_that_mixture_meV_per_atom": -17}, "notes_on_the_results": {"notes": ["DFT reaches this structure both by itself and after a learned potential has taken the relaxation's first steps. No distortion of lower symmetry was looked for, except any that an order of spins or orbitals brings, so the crystal may be unstable against one.", "The formation energy is relative to tetragonal Pa, fcc Pt, hcp Be and diamond Si.", "The relaxed crystal is itself among the listed phases, one from Alexandria.", "No lower state came from starting with parallel or opposed spins."]}, "run_times": {"relaxation_and_ground_state": ["The learned potential PET-MAD, first guess at the structure, which DFT may not use (10 atoms): 14 s on 4 vCPUs (AMD EPYC).", "r²SCAN single point, 11 runs: from 8 s (10 atoms, 216 k-points, light settings) to 59 s (20 atoms, 98 k-points, spin-polarised, light settings) on 4 vCPUs (Intel Xeon), summing to 4.5 min.", "r²SCAN single point, 2 runs (20 atoms, 108 k-points, spin-polarised, light settings): 32 to 46 s each on 16 vCPUs (Intel Xeon).", "r²SCAN relaxation, 3 runs (10 atoms, 256 k-points): from 8 s (2 steps) to 30 s (spin-polarised, 6 steps) on 16 vCPUs (Intel Xeon), summing to 63 s.", "r²SCAN relaxation (10 atoms, 100 k-points, 5 steps): 16 s on 4 vCPUs (Intel Xeon).", "r²SCAN single point with band energies (10 atoms, 256 k-points, bands at 144 k-points): 12 s on 16 vCPUs (Intel Xeon).", "r²SCAN single point with density of states (10 atoms, 147 k-points, 1,176-point k-mesh for the density of states): 26 s on 4 vCPUs (Intel Xeon).", "r²SCAN+SOC single point with density of states (10 atoms, 147 k-points, 1,176-point k-mesh for the density of states): 2.6 min on 16 vCPUs (Intel Xeon).", "Together these used 1.7 vCPU-hours."]}}